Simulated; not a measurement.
{"formula": "BN", "space_group": "F-43m", "property": "a dopant's or impurity's charge states, levels and formation energy", "of": {"defect": "Ga on B's site"}, "series": ["Guests on B's site in BN (F-43m)", "Ga on B's site in different crystals"], "results": {"r²SCAN": {"method": {"name": "r²SCAN supercell at one k-point, searched from several starting structures in PBEsol, corrected for its size, and set against HSE06's band edges, with the energies of the states that are stable or nearly so from a larger supercell of 280 atoms", "program": "VASP 6.6.1 for the supercells and the alignment of the band edges, and our DFT code for the host's permittivities, gap in HSE06 and competing phases, with our own scripts for the search, the relaxations and the size correction", "known_error": "As it's run here, against 16 measured levels of s and p elements on a site (12 in Si or Ge), this method was 0.09 eV off on average, or 7% of the gap (34% at worst), where guessing mid-gap is 31% off. That passed our mark. It gave no value for 2 more. The tests of the method as it's run here weren't blind: the calculation, and our rules for which values count, were refined after results on those cases had been seen, though nothing was fitted to them. Formation energies were checked only for 8 interstitial 3d metals in Si, and were 0.43 eV (16%) from measured ones on average, and mostly too low.", "formation_energies": "They are VASP's, all lowered by 0.17 eV, which is our DFT code's difference from it on single points at a charge of 0, each with its own elements. That is because VASP's PAW files here are lighter."}, "values": {"host_band_gap_in_HSE06_eV": 5.79, "stable_charges": [0], "transition_levels": [], "formation_energy_with_fermi_level_at_valence_band_top_eV": {"0": 3.38}, "formation_energy_with_fermi_level_in_mid_gap_eV": 3.38, "growth_for_these_energies": {"favours_the_defect": "most", "chemical_potentials_from_elements_at_0_K_eV": {"Ga": -0.27, "B": -1.6}, "in_equilibrium_with": ["solid GaN from the Materials Project"]}}, "bader_charges": {"method": "Bader's partition of r²SCAN's density in our DFT code, on VASP's structures and spins, in units of e. They are usually much smaller than formal charges.", "by_the_cell's_charge": {"0": {"guest": 1.72, "atom_that_it_replaces": 2.26, "nearest_neighbours": [{"element": "N", "count": 4, "mean_charge": -2.16, "in_the_perfect_crystal": -2.26}]}}}, "second_code": {"method": "Our DFT code repeated the stable states in r²SCAN as single points on VASP's structures and spins, with its own PAW files and its own energies of the elements. It then searched each for a lower electronic state, with the spin free and the atoms held. The structures, the band edges, any change in a larger supercell and any hydrogen-like estimate are taken from the first calculation, so those aren't checked.", "formation_energy_from_the_elements_in_mid_gap": {"VASP_eV": 4.88, "dft_eV": 4.71, "difference_as_percent": -3.4}, "search_by_charge": {"0": "It found no state more than 0.05 eV lower."}}}, "HSE06": {"method": {"name": "HSE06 supercell at one k-point, with the atoms relaxed from where r²SCAN left them after a search in PBEsol, and corrected for its size, with r²SCAN's changes of energy in a larger supercell of 280 atoms", "program": "Our DFT code, after the semilocal runs in VASP 6.6.1, with our own scripts for the search, the relaxations and the size correction", "known_error": "As it's run here, against 18 measured levels of s and p elements on a site (13 in Si or Ge), this method was 0.08 eV off on average, or 9% of the gap (36% at worst), and mostly too high, where guessing mid-gap is 32% off. That passed our mark. The tests of the method as it's run here weren't blind: the calculation, and our rules for which values count, were refined after results on those cases had been seen, though nothing was fitted to them."}, "values": {"host_band_gap_eV": 5.79, "stable_charges": [0], "transition_levels": []}}, "DD-RSH-CAM": {"method": {"name": "DD-RSH-CAM supercell at one k-point, with the atoms relaxed from where r²SCAN left them after a search in PBEsol, and corrected for its size, with r²SCAN's changes of energy in a larger supercell of 280 atoms", "program": "Our DFT code, after the semilocal runs in VASP 6.6.1, with our own scripts for the search, the relaxations and the size correction", "known_error": "As it's run here, against 16 measured levels of s and p elements on a site (13 in Si or Ge), this method was 0.10 eV off on average, or 10% of the gap (42% at worst), and mostly too high, where guessing mid-gap is 31% off. That passed our mark. It gave no value for 2 more. The tests of the method as it's run here weren't blind: the calculation, and our rules for which values count, were refined after results on those cases had been seen, though nothing was fitted to them."}, "values": {"host_band_gap_eV": 6.54, "stable_charges": [0], "transition_levels": []}}}, "agreement": "The functionals r²SCAN, HSE06 and DD-RSH-CAM agree that this defect stays neutral, with no donor or acceptor level. These results aren't independent: the hybrids start from r²SCAN's structures and spins, or from each other's, and try no other charge, and r²SCAN takes HSE06's band edges.", "formation_energy_from_the_elements_in_mid_gap": {"about": "The guest comes from its element at 0 K, and any atom that it replaces returns to its own, so no compound limits their chemical potentials. The Fermi level is in the middle of HSE06's gap, and each method has its own lowest charge there. The elements have r²SCAN's structures and magnetic orders in each method, but for weak moments and moves worth under 0.05 eV, and any change that r²SCAN found in a larger supercell is added in each. Unless it's noted otherwise, the r²SCAN and rev-vdW-DF2 values are VASP's, shifted by our DFT code's difference from it on single points in r²SCAN. The HSE06 value comes from the same code and supercells as its levels, with no dispersion forces. The rev-vdW-DF2 value comes from single points in VASP on r²SCAN's structures and spins, at each charge within 0.5 eV of the lowest in r²SCAN. HSE06's and rev-vdW-DF2's formation energies haven't been checked against measurements.", "r²SCAN": {"program": "VASP, shifted towards our DFT code", "charge": 0, "energy_eV": 4.71}, "HSE06": {"program": "our DFT code", "charge": 0, "energy_eV": 4.72, "by_charge_with_fermi_level_at_valence_band_top_eV": {"0": 4.72}}, "rev-vdW-DF2": {"program": "VASP, shifted towards our DFT code", "charge": 0, "energy_eV": 4.87}, "agreement": {"on_the_sign": "they agree", "spread_eV": 0.16, "spread_as_percent_of_the_mean_size": 3}}, "explaining_quantities": {"about": "These are for the first supercell, and the charges that came out stable, except those whose energy is only an estimate. Each functional relaxes from the last one's structure, and stops once it's predicted to gain under 8 meV more (16 in r²SCAN, after its first step), so distances may be a few hundredths of an Å off its own minimum, or still the last one's. One k-point can split bonds that should be equal, by as much as 6% for a soft centre in a narrow gap, and so a splitting of that size doesn't show a real distortion. A guest's move off its site may be false too. Orbitals are Kohn–Sham ones at the supercell's one k-point, which misses the band edges, and count from that functional's own valence-band top with no correction for the cell's charge, so they aren't transition levels. The nearest atoms needn't all be bonded.", "host_band_edges_on_r²SCAN's_structure_with_the_mean_potentials_aligned": {"r²SCAN": {"valence_band_top_eV": 0.0, "conduction_band_bottom_eV": 4.98}, "HSE06": {"valence_band_top_eV": -0.7, "conduction_band_bottom_eV": 5.09}}, "host_static_permittivity_in_r²SCAN_principal_values": [6.9, 6.9, 6.9], "r²SCAN": {"moments_and_shares": "within VASP's atomic spheres", "nearest_atoms_of_the_replaced_atom_Å": {"N": [1.56, 1.56, 1.56, 1.56]}, "by_charge": {"0": {"nearest_atoms_Å": {"N": [1.79, 1.79, 1.79, 1.79]}, "guest_off_its_site_Å": 0.0, "largest_move_of_a_host_atom_Å": 0.23, "the_cell's_moment_μB": 0, "highest_filled_orbital": {"eV": -0.07, "percent_on_the_guest": 2}, "lowest_empty_orbital": {"eV": 5.7, "percent_on_the_guest": 3}}}}, "HSE06": {"moments_and_shares": "Hirshfeld's and Voronoi's, in our DFT code", "nearest_atoms_of_the_replaced_atom_Å": {"N": [1.56, 1.56, 1.56, 1.56]}, "by_charge": {"0": {"nearest_atoms_Å": {"N": [1.78, 1.78, 1.78, 1.78]}, "guest_off_its_site_Å": 0.0, "largest_move_of_a_host_atom_Å": 0.22, "the_cell's_moment_μB": 0, "highest_filled_orbital": {"eV": -0.1, "percent_on_the_guest": 1}, "lowest_empty_orbital": {"eV": 6.54, "percent_on_the_guest": 1}}}}, "DD-RSH-CAM": {"moments_and_shares": "Hirshfeld's and Voronoi's, in our DFT code", "nearest_atoms_of_the_replaced_atom_Å": {"N": [1.56, 1.56, 1.56, 1.56]}, "by_charge": {"0": {"nearest_atoms_Å": {"N": [1.78, 1.78, 1.78, 1.78]}, "guest_off_its_site_Å": 0.0, "largest_move_of_a_host_atom_Å": 0.22, "the_cell's_moment_μB": 0, "highest_filled_orbital": {"eV": -0.12, "percent_on_the_guest": 1}, "lowest_empty_orbital": {"eV": 7.32, "percent_on_the_guest": 1}}}}}, "structure": {"host": {"relaxed_in": "r²SCAN", "relaxed_by": "our DFT code", "cell": {"a": 3.61}, "sites": [["B", "4a", 0, 0, 0], ["N", "4c", 0.25, 0.25, 0.25]], "starting_structure": "a measured one from the Crystallography Open Database"}, "defect_in_r²SCAN": {"supercell_vectors_Å": [[-7.219, 0.0, 7.219], [0.0, 7.219, 7.219], [-7.219, 7.219, 0.0]], "the_16_nearest_atoms_from_the_guest_by_charge_Å": {"0": [["N", 1.03, 1.03, 1.03], ["N", 1.03, -1.03, -1.03], ["N", -1.03, 1.03, -1.03], ["N", -1.03, -1.03, 1.03], ["B", 0.02, -1.84, -1.84], ["B", -1.84, 0.02, -1.84], ["B", 1.84, -0.02, -1.84], ["B", -0.02, 1.84, -1.84], ["B", -1.84, 1.84, -0.02], ["B", 1.84, -1.84, -0.02], ["B", -1.84, -1.84, 0.02], ["B", 1.84, 1.84, 0.02], ["B", 0.02, 1.84, 1.84], ["B", -1.84, -0.02, 1.84], ["B", -0.02, -1.84, 1.84], ["B", 1.84, 0.02, 1.84]]}}}, "notes": {"on all the methods": ["Charges from +2 to −2 were calculated, in a supercell of 128 atoms whose images lie 10.2 Å apart. There, at one mean-value k-point, away from Γ, VASP relaxed 18 defect structures with PBEsol, and then, with r²SCAN, the best at each charge that the defect held. A relaxation stops, often at its first step in the second functional, once it is predicted to gain under 4 meV more in the first or 8 meV in the second (16 after its first step), and that gain is counted. One that runs out of steps may have up to 50 meV left. The size correction (after Kumagai and Oba) uses a static permittivity of 6.9. Of the structures in PBEsol, 4 began from random distortions, at a charge of 0. Where PBEsol left other forms near the best there, the lowest few were relaxed in r²SCAN too. That stage found no clearly lower state that is counted.", "An electron that might trap itself beside it wasn't sought.", "Only the nearest neighbours are listed, so longer bonds may be left out.", "Every value leaves out spin–orbit coupling, which in r²SCAN hardly changes the host's gap.", "The host was relaxed with its symmetry kept. On a coarser k-mesh that both codes took, VASP's gap with the supercell's PAW files differs from our DFT code's in HSE06 by −0.008 eV (−0.1%), and in DD-RSH-CAM by −0.005 eV (−0.1%).", "DD-RSH-CAM's share of exact exchange comes from the electronic permittivity in r²SCAN, and wasn't made self-consistent. Fitted to the screening in the random-phase approximation on r²SCAN's bands, its inverse range is 1.65 Å⁻¹.", "The search can still miss a lower structure. In 91 settled defects of a random sample, twelve further random starting structures at each charge that they held lowered the least energy at some Fermi level by over 0.1 eV in 11, in r²SCAN's first supercell. The median of those falls was 0.4 eV (17% of the gap), and the largest 1.9 eV. Counting unstable charges too, 27 of 424 states fell by over 0.1 eV. This record's values include no such further random structures.", "To scale any error here, 0.1 eV is 1.7% of this crystal's gap in HSE06. The tests and other runs of ours that the methods' notes cite mostly used earlier builds of the programs."], "on r²SCAN": ["Aligned by the mean electrostatic potential, HSE06's valence-band top lies 0.70 eV below r²SCAN's, and its conduction-band bottom 0.11 eV above r²SCAN's, whose gap is 4.98 eV with the supercell's settings. Unless it is said below, a deep level stays put while those edges move, so its depth changes by that edge's shift.", "With r²SCAN, VASP also relaxed the states that are stable or nearly so in a larger supercell, of 280 atoms whose images lie 13.0 Å apart, and corrected them likewise. That changed their energies by −0.15 eV at 0. The results include those changes, while the structures are the first cell's. Any other charge takes the change of the nearest one that was repeated. Counting from the valence-band top, the first cell alone gave no level in the gap. A still larger cell might move the formation energy by up to as much again, either way.", "The defect is neutral at every Fermi level, with no level in the gap.", "At a charge of 0, it has 4 N at 1.79 Å, where B had 4 N at 1.56 Å.", "N₂ is taken as no richer than at 1000 K and 1 bar, and all else is at 0 K.", "The supercell's shape and volume were held, and the strain around this Ga reaches its images, so the formation energies may be too high or too low.", "HSE06 often makes so wide a gap too narrow, by a few tenths of an eV or, in the widest, by over 2 eV, so levels may lie further from one edge or both than is given, and one just inside the true gap may be missed. The edges' error also passes into the formation energies of charged states, and of those with a shallow or localised carrier.", "The chemical potentials rest on energies at 0 K in r²SCAN, by our DFT code, of the elements, the host and any competing phases, each relaxed within its symmetry and searched for lower magnetic states in small cells. Those phases were picked from lists of known and predicted crystals by earlier calculations and learned potentials' estimates, so one may have been missed. Unmeasured cells that seem to be only the host with a little of the guest weren't counted.", "The formation energy depends only on the difference between the two chemical potentials, and other pairs may give the same."], "on HSE06": ["Our DFT code then relaxed the perfect cell and one of the defect's structures in HSE06, on the same lattice. The perfect cell's atoms hardly moved. The valence-band top is the perfect cell's highest level, moved by HSE06's step from its k-point to the true top, and the gap of 5.8 eV is HSE06's by our DFT code.", "At each structure's end our DFT code searched for a lower electronic state, with the net spin free. The atoms were held in that search, so it can miss a state that is lower only once they have moved. For the states that count it found none more than 0.03 eV lower.", "With r²SCAN, VASP also relaxed the states that are stable or nearly so in a larger supercell, of 280 atoms whose images lie 13.0 Å apart, and corrected them likewise. That changed their energies by −0.15 eV at 0. HSE06 wasn't run in that cell, and its energies at those charges are given the same changes. Any other charge takes the change of the nearest one that was repeated.", "The defect is neutral at every Fermi level, with no level found in the gap. No positive state was found to be stable in the gap. No negative state was found to be stable in the gap.", "Counting from the valence-band top, the study from r²SCAN's energies, in the same gap, has no level in the gap.", "At a charge of 0, it has 4 N at 1.78 Å, where B had 4 N at 1.56 Å.", "The defect's own relaxation in HSE06 gained 0.00 eV at 0.", "HSE06 often makes so wide a gap too narrow, by a few tenths of an eV or, in the widest, by over 2 eV, so levels may lie further from one edge or both than is given, and one just inside the true gap may be missed."], "on DD-RSH-CAM": ["Our DFT code then relaxed the perfect cell and one of the defect's structures in DD-RSH-CAM, on the same lattice. The perfect cell's atoms hardly moved. The valence-band top is the perfect cell's highest level, moved by DD-RSH-CAM's step from its k-point to the true top, and the gap of 6.5 eV is DD-RSH-CAM's by our DFT code. DD-RSH-CAM's share of exact exchange falls from 100% at short range to 22% at long range, which is the inverse of the crystal's electronic permittivity, and is half way between at 0.3 Å.", "At each structure's end our DFT code searched for a lower electronic state, with the net spin free. The atoms were held in that search, so it can miss a state that is lower only once they have moved. For the states that count it found none more than 0.03 eV lower.", "With r²SCAN, VASP also relaxed the states that are stable or nearly so in a larger supercell, of 280 atoms whose images lie 13.0 Å apart, and corrected them likewise. That changed their energies by −0.15 eV at 0. DD-RSH-CAM wasn't run in that cell, and its energies at those charges are given the same changes. Any other charge takes the change of the nearest one that was repeated.", "The defect is neutral at every Fermi level, with no level found in the gap. No positive state was found to be stable in the gap. No negative state was found to be stable in the gap.", "Counting from the valence-band top, the study from r²SCAN's energies, in HSE06's gap of 5.8 eV, has no level in the gap.", "At a charge of 0, it has 4 N at 1.78 Å, where B had 4 N at 1.56 Å.", "The defect's own relaxation in DD-RSH-CAM gained 0.00 eV at 0."]}, "run_times": ["HSE06 single point, with a search for lower states, in our DFT code (128 atoms): 197 s on 8 vCPUs (AMD EPYC).", "HSE06 relaxation, with a search for lower states, in our DFT code, 2 runs (128 atoms): 89 to 238 s each on 8 vCPUs (AMD EPYC).", "HSE06 band edges of the host in our DFT code (2 atoms): 5 s on 16 vCPUs (AMD EPYC).", "DD-RSH-CAM single point, with a search for lower states, in our DFT code (128 atoms): 286 s on 8 vCPUs (Intel Xeon).", "DD-RSH-CAM relaxation, with a search for lower states, in our DFT code, 2 runs (128 atoms): 183 to 352 s each on 8 vCPUs (AMD EPYC).", "DD-RSH-CAM band edges of the host in our DFT code (2 atoms): 8 s on 16 vCPUs (AMD EPYC).", "HSE06 single point of a reference in our DFT code, 2 runs (4 to 12 atoms): 19 to 38 s each on 8 vCPUs (AMD EPYC).", "r²SCAN single point, with a search for lower states, in our DFT code, 2 runs (128 atoms): 65 to 142 s each on 8 vCPUs (Intel Xeon).", "r²SCAN single point of a reference in our DFT code, 2 runs (4 to 12 atoms): 3 to 4 s each on 8 vCPUs (AMD EPYC)."]}